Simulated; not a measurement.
{"formula": "Sc3RuCu2", "space_group": "Cmmm", "property": "orbital make-up of the electronic states", "method": {"name": "r²SCAN, with Löwdin's projections of the states", "program": "our DFT code", "known_error": "In our tests on 61 crystals, our DFT code and VASP agreed within 0.05 eV on a centre and 1 point on a share nine times in ten, but another choice of orbitals often changes a share by 10 to 60% of itself, and typically moves a centre by 0.1 eV, or by 0.3 for an early metal's d and 0.7 for a metal's p."}, "notes": ["Our DFT code projects the states on free atoms' orbitals, made orthogonal by Löwdin's method, and our own script averages over energy, so counts and shares are approximate.", "A shell's centre is the mean energy of the middle 80% of its filled states, over all its element's atoms, and its marks are the means around their 10% and 90% points. Its count includes its share of the bonds, so a formally empty shell has one too.", "Energies are from the Fermi level, and states are counted down to −12 eV, or −17 for Sc 3d. A shell may have gaps between its marks, so its centre is a mean and needn't be a level. Weight in a distant band can pull a mark far out, and the centre too.", "Densities of states are of both spins, and are converged to about 5%, except beside narrow peaks and in dips. Those at the Fermi level are averaged over about 0.1 eV, so beside a steep edge they take in its tail.", "The rest of the states lies in shells that aren't named, such as most elements' outer s, or in no orbital, as between the atoms. Most metals' empty p shells aren't projected on, so their neighbours' counts and shares take in part of that weight.", "The d shell of Sc is wide enough to take in part of the neighbours' states, so its weight in the filled states and at the Fermi level can be too high."], "values": {"filled_shells": {"Sc 3d": {"electrons_per_atom": 1.9, "centre_eV": -2.02, "lower_mark_eV": -4.0, "upper_mark_eV": -0.3}, "Ru 4d": {"electrons_per_atom": 7.6, "centre_eV": -2.16, "lower_mark_eV": -3.5, "upper_mark_eV": -1.2}, "Cu 3d": {"electrons_per_atom": 9.7, "centre_eV": -3.34, "lower_mark_eV": -3.8, "upper_mark_eV": -2.6}}, "states_at_the_fermi_level_per_eV_per_atom": 0.65, "mean_states_per_eV_per_atom_in_ranges_from_the_fermi_level": {"−1.5 to 0 eV": 0.55, "−0.3 to 0 eV": 0.65, "0 to 0.3 eV": 0.61, "0 to 1.5 eV": 0.64}, "shares_at_the_fermi_level_percent": {"Sc 3d": 52, "Ru 4d": 10, "Cu 3d": 7, "the rest": 31}, "states_at_the_fermi_level_per_eV_per_atom_of_its_element": {"Sc 3d": 0.68, "Ru 4d": 0.4, "Cu 3d": 0.13}}, "structure": {"cell": {"a": 4.559, "b": 13.65, "c": 6.463}, "sites": [["Sc", "4k", 0, 0, 0.245], ["Sc", "8n", 0, 0.3311, 0.243], ["Ru", "4i", 0, 0.1651, 0], ["Cu", "2b", 0.5, 0, 0], ["Cu", "2c", 0.5, 0, 0.5], ["Cu", "4j", 0, 0.166, 0.5]], "relaxed_in": "r²SCAN", "starting_structure": "a calculated one from the Alexandria database"}, "ground_state": {"method": "r²SCAN", "program": "our DFT code", "energy_above_hull_meV_per_atom": 12, "magnetic_order": "none"}, "notes_on_the_results": {"notes": ["Within 1.5 eV of the Fermi level the density of states, per eV and atom and averaged over about 0.1 eV, is highest (1.04) at the lower end of that range. Within 1.5 eV of the Fermi level it is lowest (0.35) at +1.25 eV.", "The remaining notes are on the crystal's structure and ground state.", "The crystal lies 12 meV per atom above another structure of this formula, one from OQMD in space group P4/mmm."]}, "run_times": {"this_property": ["Our DFT code, r²SCAN single point with density of states (12 atoms, 384 k-points, 2,250-point k-mesh for the density of states): 1.7 min on 16 vCPUs (Intel Xeon)."]}}